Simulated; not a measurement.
{"formula": "Sr5Mg3", "space_group": "P6_3/mcm", "property": "relaxed structure and formation energy", "method": {"name": "r²SCAN", "program": "dft", "known_error": "On alloys and other crystals with few anions or none in our tests, it missed measured formation enthalpies by 0.05 eV per atom and volumes by 1.5% on average. Its competing phases and elements may have used any of our builds. Put on one zero, their energies agreed within 0.13 meV per atom in nine of ten, but about one magnetic run in fifty ended in another state."}, "notes": ["A learned potential took the relaxation's first steps, and DFT finished it. No distortion of lower symmetry was looked for, except any that an order of spins or orbitals brings, so the crystal may be unstable against one.", "The hull is built from a list of measured and predicted phases of these elements, in the same method. Most of those were relaxed by a learned potential and then loosely by DFT, which in a few left the potential's cell as it was.", "The states at the Fermi level are averaged over about 0.1 eV.", "A label such as Sr1 counts that element's sites, in the structure's order.", "The formation energy is relative to fcc Sr (ferromagnetic in r²SCAN, unlike the real metal; the moments lower that metal by about 8 meV per Sr atom) and hcp Mg."], "caution": "Some of these results are doubtful; see the notes after them.", "structure": {"cell": {"a": 10.478, "c": 7.327}, "sites": [["Sr", "4d", "1/3", "2/3", 0], ["Sr", "6g", 0.2501, 0, 0.25], ["Mg", "6g", 0.5964, 0, 0.25]], "relaxed_in": "r²SCAN", "before_relaxation": {"source": "a calculated one from the Alexandria database", "space_group": "P6_3/mcm", "cell": {"a": 10.443, "c": 7.295}, "sites": [["Sr", "4d", "1/3", "2/3", 0], ["Sr", "6g", 0.2502, 0, 0.25], ["Mg", "6g", 0.5978, 0, 0.25]]}}, "values": {"formation_energy_eV_per_atom": 0.007, "energy_above_hull_meV_per_atom": 69, "cohesive_energy_eV_per_atom": 1.76, "band_gap_eV": 0.0, "states_at_fermi_level_per_eV_per_atom": 0.84, "unenhanced_sommerfeld_coefficient_mJ_per_K2_per_mol_of_atoms": 1.99, "density_g_per_cm3": 2.44, "volume_Å3_per_atom": 43.54, "magnetic_order": "antiferromagnetic", "kind_of_order_is_decided_in_this_method": true, "net_moment_μB_per_formula_unit": 0.0, "dimensions_of_bonding": 3, "is_polar": false, "nearest_neighbours_Å": {"Sr–Mg": 3.63, "Sr–Sr": 3.66}, "neighbours": {"Sr1": "8 Sr (2 at 3.66 and 6 at 4.40 Å) and 6 Mg at 3.68 Å", "Sr2": "5 Mg (1 at 3.63, 2 at 3.70 and 2 at 4.00 Å) and 10 Sr (4 at 4.40, 4 at 4.50 and 2 at 4.54 Å)", "Mg": "9 Sr at 3.63 to 4.00 Å"}, "lowest_mixture_of_other_formulas": [{"formula": "SrMg2", "space_group": "P6_3/mmc", "share_of_atoms": 0.562, "formation_energy_eV_per_atom": -0.111, "structure_is_from": "the Materials Project"}, {"formula": "Sr", "share_of_atoms": 0.438}], "energy_above_that_mixture_meV_per_atom": 69}, "notes_on_the_results": {"notes": ["Another structure of this formula, one from Alexandria in space group P4/mmm, lies 37 meV per atom below the crystal. That structure has a formation energy of −0.031 eV per atom and 41.9 Å³ per atom, and is listed with 8 atoms in its primitive cell. On its own mesh of k-points, that structure's gap is zero in r²SCAN.", "DFT often gives a metal weak moments that the real one lacks, so this one's may not be real.", "In its magnetic order, a distortion shifts atoms by up to 0.01 Å, which is averaged out in the structure that is given."]}, "run_times": {"relaxation_and_ground_state": ["The learned potential PET-MAD, first guess at the structure, which DFT may not use (16 atoms): 17 s on 4 vCPUs (Intel Xeon).", "r²SCAN single point, 2 runs (16 atoms): 20 s (80 k-points, light settings) and 2.5 min (36 k-points, spin-polarised) on 4 vCPUs (Intel Xeon).", "r²SCAN single point, 17 runs (spin-polarised, light settings): from 15 s (16 atoms, 80 k-points) to 2.8 min (32 atoms, 40 k-points) on 16 vCPUs, summing to 25 min.", "r²SCAN relaxation, 5 runs (spin-polarised): from 59 s (16 atoms, 80 k-points, 5 steps) to 4.0 min (32 atoms, 100 k-points, 4 steps) on 16 vCPUs (Intel Xeon), summing to 13 min.", "r²SCAN single point with band energies (32 atoms, 100 k-points, bands at 48 k-points, spin-polarised): 5.1 min on 16 vCPUs (Intel Xeon).", "Together these used 11 vCPU-hours."]}}